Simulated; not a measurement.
{"formula": "PbTm2Se4", "space_group": "Pnma", "property": "electronic permittivity and Born charges", "method": {"name": "HSE06 perturbation theory, with the ions held, on the structure from r²SCAN+rVV10", "program": "our DFT code", "known_error": "In our tests of HSE06 on 19 crystals without moments, the electronic permittivity was typically 2% from the measured one, and at worst 35% too low, but no tested crystal had 4f in the core."}, "notes": ["The structure's stability wasn't tested in HSE06.", "The values leave out spin–orbit coupling.", "The remaining notes are on the crystal's structure and ground state.", "Tm is calculated as trivalent, with its 4f electrons held in the core, so their moment and levels are left out. Its PAW file is pslibrary's, regenerated with an added f projector that was set by agreement with VASP.", "Tm's empty 4f level may really lie below the conduction band, and narrow the gap.", "The gap in r²SCAN+rVV10 is usually too narrow, unless a real 4f level lies inside it.", "With spin–orbit coupling a gap in r²SCAN+rVV10 is usually too narrow, so it needn't be nearer the real one than the gap without.", "The ground state's values with spin–orbit coupling are our DFT code's without it, plus the changes that VASP finds in r²SCAN, since our DFT code can't add it with our PAW files that hold 4f electrons in the core."], "caution": "Some of these results are doubtful; see the notes after them.", "values": {"electronic_permittivity": null, "refractive_index": null, "principal_refractive_indices": null, "birefringence": null, "reflectance_below_the_gap": null, "electronic_polarisability_Å3_per_formula_unit": null, "electronic_permittivity_tensor": null, "born_charges_e": null}, "structure": {"cell": {"a": 12.407, "b": 4.048, "c": 14.78}, "sites": [["Pb", "4c", 0.2228, 0.25, 0.1686], ["Tm", "4c", 0.0578, 0.25, 0.3917], ["Tm", "4c", 0.0829, 0.25, 0.9021], ["Se", "4c", 0.0921, 0.25, 0.5769], ["Se", "4c", 0.2943, 0.25, 0.832], ["Se", "4c", 0.3715, 0.25, 0.5288], ["Se", "4c", 0.4798, 0.25, 0.2865]], "relaxed_in": "r²SCAN+rVV10", "starting_structure": "a calculated one from the Materials Project"}, "ground_state": {"method": "r²SCAN+rVV10", "program": "our DFT code", "energy_above_hull_meV_per_atom": 7, "magnetic_order_without_4f_moments": "none"}, "notes_on_the_results": {"notes": ["The numbers that follow are only as calculated, and are too unsure to count as results. The response to a field didn't converge with the k-points of our usual mesh, and a run on a finer one gave no result.", "Electronic permittivity ε∞, with the ions held: 7.44 along a, 7.52 along b and 7.47 along c, with a mean of 7.48. Well below the gap and above the vibrations, the mean gives a refractive index of 2.734, and the birefringence is 0.015.", "Born charges in e, as means over directions, with their range over an element's sites: Pb +4.12, Tm +3.82 to +3.95, Se −3.02 to −2.92.", "The remaining notes are on the crystal's structure and ground state.", "Learned potentials relaxed some other structures of this formula and put them higher, and DFT didn't calculate them, so one may still be lower.", "The ground state's band edges weren't searched for again with spin–orbit coupling, so its gap with that may be too wide."]}, "run_times": {"this_property": ["Our DFT code, HSE06 single point (28 atoms, 6 k-points): 3.9 min on 16 vCPUs (Intel Xeon).", "Our DFT code, HSE06 DFPT permittivity and Born charges with their ground state (28 atoms, 6 k-points): 48 min on 32 vCPUs (Intel Xeon).", "Our DFT code, r²SCAN DFPT permittivity and Born charges with their ground state, 2 runs (28 atoms): 4.8 min (6 k-points) and 18 min (24 k-points, 128-point k-mesh for the field's response in a reduced basis) on 16 vCPUs (Intel Xeon).", "Our DFT code, HSE06 DFPT permittivity and Born charges with their ground state, unfinished (28 atoms, 24 k-points): 10 h on 32 vCPUs (Intel Xeon).", "Together these used 353 vCPU-hours."]}}